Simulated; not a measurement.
{"formula": "AgMg2GaS4", "space_group": "I-42m", "property": "point defect", "of": {"defect": "Mn on Mg's site"}, "method": {"name": "HSE06 supercell at one k-point, with the atoms held where r²SCAN left them after a search in PBEsol, and corrected for its size", "program": "VASP 6.6.1, with our DFT code for the band gap and the permittivities, and pydefect 0.10.1 for the correction", "known_error": "Twelve levels of V to Ni in five semiconductors, none an oxide or halide, lay 0.2 eV too near the valence band on average and up to 0.75."}, "notes": ["Where Mn has a partly filled d or f shell, its levels are less sure, since its structures and spins come from semilocal functionals, and a hybrid too can misplace such a shell.", "Only the nearest neighbours are listed, so longer bonds may be left out.", "The remaining notes are on the crystal's structure and ground state.", "r²SCAN puts Cu's and Ag's filled d levels too high, so such a compound's gap is typically 0.6 to 1.1 eV too narrow, and can close."], "caution": "Some of these results are doubtful; see the notes after them.", "structure": {"cell": {"a": 5.737, "c": 10.749}, "sites": [["Ag", "2a", 0, 0, 0], ["Mg", "4d", 0, 0.5, 0.25], ["Ga", "2b", 0, 0, 0.5], ["S", "8i", 0.2285, 0.2285, 0.3763]], "relaxed_in": "r²SCAN", "starting_structure": "a calculated one from the Alexandria database"}, "values": {"host_band_gap_eV": 3.27, "stable_charges": [0], "transition_levels": []}, "ground_state": {"method": "r²SCAN", "program": "our DFT code", "energy_above_hull_meV_per_atom": 12, "magnetic_order": "none"}, "notes_on_the_results": {"notes": ["Charges from +3 to −3 were calculated, in a supercell of 48 atoms whose images lie 10.5 Å apart. There, at one mean-value k-point, away from Γ, VASP relaxed 33 defect structures with PBEsol, and then, with r²SCAN, the best at each charge that the defect held. A relaxation stops, often at its first step in the second functional, once it is predicted to gain under 4 meV more in the first or 8 meV in the second, and that gain is counted. One that runs out of steps may have up to 50 meV left. The size correction (after Kumagai and Oba) uses a static permittivity of 7.3.", "VASP then ran HSE06 on three of the defect's structures and on the perfect cell, with the atoms held. Those are the states that were stable in r²SCAN or might become so, with any other spin that lay lowest in PBEsol but that neither of the two could hold, and the hybrid hasn't tested any other charge. The valence-band top is the perfect cell's highest level, moved by r²SCAN's step from its k-point to the true top, and the gap of 3.3 eV is HSE06's by our DFT code.", "The defect is neutral at every Fermi level, with no level found in the gap. No positive state was found to be stable in the gap (though +1 misses by under 0.01 eV). No negative state was found to be stable in the gap.", "Counting from the valence-band top, the study from r²SCAN's energies, in the same gap, has (+1/0) at 0.47 eV.", "At a charge of 0, with five unpaired electrons and 98% of the atoms' spin on one Mn, it has 4 S at 2.43 Å, where Mg had 4 S at 2.45 Å.", "In HSE06 some of the charge is in a band at a charge of −3, so that state is left out.", "HSE06 often makes so wide a gap too narrow, by a few tenths of an eV or, in the widest, by over 2 eV, so levels may lie further from one edge or both than is given, and one just inside the true gap may be missed."]}, "run_times": {"this_property": ["Our DFT code, r²SCAN single point (8 atoms, 75 k-points): 8 s on 4 vCPUs (Intel Xeon Platinum 8488C).", "Our DFT code, HSE06 single point with band energies (8 atoms, 75 k-points, bands at 1 k-point): 30 s on 16 vCPUs (AMD EPYC).", "Our DFT code, r²SCAN single point with band energies (8 atoms, 5×5×5 k-mesh, bands at 4 k-points): 5 s on 4 vCPUs (Intel Xeon 6975P-C).", "Our DFT code, r²SCAN DFPT Γ-point phonons, permittivity and Born charges with their ground state (8 atoms, 5×5×5 k-mesh, further k-points of its own for the field's response): 43 s on 4 vCPUs (AMD EPYC 9R45).", "pydefect, finite-size charge corrections, 39 runs: 2 to 4 s each on 4 vCPUs, summing to 96 s.", "Its runs, timed or not, include those on the perfect crystal, and the semilocal search for the defect's structures."]}}